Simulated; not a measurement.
{"formula": "SrFeZr2N4", "space_group": "Cmcm", "property": "orbital make-up of the electronic states", "method": {"name": "r²SCAN, with Löwdin's projections of the states", "program": "our DFT code", "known_error": "In our tests on 61 crystals, our DFT code and VASP agreed within 0.05 eV on a centre and 1 point on a share nine times in ten, but another choice of orbitals often changes a share by 10 to 60% of itself, and typically moves a centre by 0.1 eV, or by 0.3 for an early metal's d and 0.7 for a metal's p."}, "notes": ["Our DFT code projects the states on free atoms' orbitals, made orthogonal by Löwdin's method, and our own script averages over energy, so counts and shares are approximate.", "A shell's centre is the mean energy of the middle 80% of its filled states, over all its element's atoms, and its marks are the means around their 10% and 90% points. Its count includes its share of the bonds, so a formally empty shell has one too.", "What a shell has below the lowest energy that is counted, as in the 2s bands of N, O and F, is left out, so its count can be short.", "Energies are from the Fermi level, and states are counted down to −12 eV. A shell may have gaps between its marks, so its centre is a mean and needn't be a level. Weight in a distant band can pull a mark far out, and the centre too.", "Densities of states are of both spins, and are converged to about 5%, except beside narrow peaks and in dips. Those at the Fermi level are averaged over about 0.1 eV, so beside a steep edge they take in its tail.", "The rest of the states lies in shells that aren't named, such as most elements' outer s, or in no orbital, as between the atoms. Most metals' empty p shells aren't projected on, so their neighbours' counts and shares take in part of that weight.", "The empty d shell of Sr is projected on for the shares, and not for the counts.", "The d shell of Sr is wide enough to take in part of the neighbours' states, so its weight at the Fermi level can be too high.", "The remaining notes are on the crystal's structure and ground state.", "r²SCAN can give a metal moments that are too large, or that the real one lacks, and can choose the wrong order."], "caution": "The crystal's structure or ground state is in some doubt; see the notes after the results.", "values": {"filled_shells": {"Fe 3d": {"electrons_per_atom": 6.2, "centre_eV": -4.02, "lower_mark_eV": -6.2, "upper_mark_eV": -1.1}, "Zr 4d": {"electrons_per_atom": 2.2, "centre_eV": -4.17, "lower_mark_eV": -6.0, "upper_mark_eV": -1.2}, "N 2p": {"electrons_per_atom": 4.3, "centre_eV": -4.2, "lower_mark_eV": -6.0, "upper_mark_eV": -2.0}}, "states_at_the_fermi_level_per_eV_per_atom": 0.27, "mean_states_per_eV_per_atom_in_ranges_from_the_fermi_level": {"−1.5 to 0 eV": 0.19, "−0.3 to 0 eV": 0.25, "0 to 0.3 eV": 0.26, "0 to 1.5 eV": 0.37}, "shares_at_the_fermi_level_percent": {"Fe 3d": 38, "Zr 4d": 37, "N 2p": 18, "Sr 4d": 4, "the rest": 3}, "states_at_the_fermi_level_per_eV_per_atom_of_its_element": {"Sr 4d": 0.085, "Fe 3d": 0.82, "Zr 4d": 0.4, "N 2p": 0.098}}, "structure": {"cell": {"a": 3.296, "b": 11.263, "c": 11.265}, "sites": [["Sr", "4c", 0, 0.0992, 0.25], ["Fe", "4c", 0, 0.8304, 0.25], ["Zr", "8f", 0, 0.3677, 0.0476], ["N", "4a", 0, 0, 0], ["N", "4c", 0, 0.4213, 0.25], ["N", "8f", 0, 0.2624, 0.609]], "relaxed_in": "r²SCAN", "starting_structure": "a calculated one from the Alexandria database"}, "ground_state": {"method": "r²SCAN", "program": "our DFT code", "energy_above_hull_meV_per_atom": 0, "magnetic_order": "antiferromagnetic"}, "notes_on_the_results": {"notes": ["Within 1.5 eV of the Fermi level the density of states, per eV and atom and averaged over about 0.1 eV, is highest (0.52) at +0.50 eV. Within 1.5 eV of the Fermi level it is lowest (0.021) at −0.75 eV.", "The remaining notes are on the crystal's structure and ground state.", "In its magnetic order, a distortion strains the crystal by up to 0.3% and shifts atoms by up to 0.04 Å, which is averaged out in the structure that is given.", "Without a U, r²SCAN may turn an insulating nitride with moments into a metal: in our tests HSE06 opened a gap of over 0.3 eV in 12 of 40 such metals."]}, "run_times": {"this_property": ["Our DFT code, r²SCAN single point with density of states, 2 runs (32 atoms, 168 k-points, 792-point k-mesh for the density of states, spin-polarised): 3.6 to 3.9 min each on 16 vCPUs (AMD EPYC).", "Of these, the runs added for the analysis of the shells (methods run: r²SCAN) used 58 vCPU-minutes.", "Of these, the runs added for the analysis of the Fermi level (methods run: r²SCAN) used 63 vCPU-minutes.", "A calculation may also rest on runs that weren't added for it."]}}